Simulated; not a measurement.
{"formula": "K2PdAs2Se6", "space_group": "P-3", "property": "Bader charges", "method": {"name": "r²SCAN+rVV10, with Bader's analysis of the density", "program": "our DFT code", "known_error": "In our tests on over 100 crystals, our DFT code's and VASP's mean charges of an element differed by 0.01 e in the median, and by about 0.3 e at most, in perchlorates, where our DFT code's match a calculation with all the electrons."}, "notes": ["A Bader charge is not an oxidation state: in a salt it's usually smaller, and in an alloy it also counts how the atoms share the space.", "Our own script averages the atoms' charges, and gives any maximum of the density on a bond between two like atoms of a non-metal or metalloid to those atoms."], "caution": "The crystal's structure or ground state is in some doubt; see the notes after the results.", "structure": {"cell": {"a": 6.824, "c": 7.288}, "sites": [["K", "2d", "1/3", "2/3", 0.4109], ["Pd", "1a", 0, 0, 0], ["As", "2d", "1/3", "2/3", 0.9574], ["Se", "6g", 0.0988, 0.3269, 0.7857]], "relaxed_in": "r²SCAN+rVV10", "starting_structure": "a calculated one, made by putting other elements into a structure from the Materials Project or the Crystallography Open Database and relaxing it with the learned potential PET-OMat"}, "values": {"mean_charges_e": {"K": 0.81, "Pd": 0.37, "As": 0.51, "Se": -0.5}, "mean_basin_volumes_Å3": {"K": 21.5, "Pd": 15.6, "As": 20.8, "Se": 32.2}}, "ground_state": {"method": "r²SCAN+rVV10", "program": "our DFT code", "energy_above_hull_meV_per_atom": 23, "magnetic_order": "none"}, "notes_on_the_results": {"notes": ["The remaining notes are on the crystal's structure and ground state.", "In r²SCAN+rVV10, a gap as narrow as this crystal's is often half the real one, or less."]}, "run_times": {"this_property": ["Our DFT code, r²SCAN+rVV10 single point with Bader charges (11 atoms, 150 k-points): 42 s on 4 vCPUs (Intel Xeon)."]}}